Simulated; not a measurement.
{"formula": "Na3TiCl6", "space_group": "P2_1/c", "property": "electronic permittivity and Born charges", "method": {"name": "HSE06 perturbation theory, with the ions held, on the structure from r²SCAN+U (U = 1.4 eV on Ti), in its magnetic order", "program": "dft", "known_error": "In our tests of HSE06 on 15 magnetic insulators, beside four in which it gave no value or didn't finish, the electronic permittivity was typically 6% from the measured one, and no crystal's mean error was much over 10%, except in two compounds of Eu, whose values were 20 and 51% too high."}, "notes": ["The indices and the reflectance, at normal incidence, hold well below the gap and above the vibrations, and the polarisability is by Clausius and Mossotti's relation. A single permittivity is a mean over directions, and the single index and the reflectance follow from the mean electronic permittivity. The principal indices are listed lowest first, and the birefringence is their spread.", "Tensors have x along a and y in the plane of a and b, and a Born tensor is that of the atom at its site's listed position, with a row for each direction of the field. An element's sites are numbered in the structure's order.", "The structure's stability wasn't tested in HSE06.", "The remaining notes are on the crystal's structure and ground state.", "In our tests on five chlorides and bromides, the gap in r²SCAN with a U was up to 1.5 eV too narrow.", "r²SCAN+U can choose the wrong magnetic order, or give one to a crystal that really has none.", "A U can give moments to a compound with one d electron that really has none, as it does the metal SrVO₃, and VO₂, whose ions really pair."], "caution": "The crystal's structure or ground state is in some doubt; see the notes after the results.", "structure": {"cell": {"a": 6.637, "b": 7.084, "c": 11.769, "beta": 123.78}, "sites": [["Na", "2a", 0, 0, 0], ["Na", "4e", 0.2099, 0.0857, 0.7445], ["Ti", "2d", 0.5, 0, 0.5], ["Cl", "4e", 0.1343, 0.1775, 0.4356], ["Cl", "4e", 0.2665, 0.7074, 0.4295], ["Cl", "4e", 0.4057, 0.0509, 0.2696]], "relaxed_in": "r²SCAN+U (U = 1.4 eV on Ti)", "starting_structure": "a calculated one from the Materials Project"}, "values": {"electronic_permittivity": 2.82, "refractive_index": 1.68, "principal_refractive_indices": [1.67, 1.678, 1.687], "birefringence": 0.017, "reflectance_below_the_gap": 0.064, "electronic_polarisability_Å3_per_formula_unit": 20.7, "electronic_permittivity_tensor": [[2.79, 0, 0.01], [0, 2.82, 0], [0.01, 0, 2.84]], "born_charges_e": [{"site": "Na1", "mean": 1.24, "tensor": [[1.21, 0.09, -0.13], [-0.11, 1.27, 0.01], [0.14, 0.06, 1.23]]}, {"site": "Na2", "mean": 1.19, "tensor": [[1.17, 0, 0.07], [0.06, 1.2, 0.05], [-0.02, 0.12, 1.19]]}, {"site": "Ti", "mean": 3.24, "tensor": [[3.12, 0.22, 0.02], [0.12, 3.28, 0.01], [-0.04, 0.1, 3.33]]}, {"site": "Cl1", "mean": -1.12, "tensor": [[-1.42, 0.41, -0.15], [0.42, -1.11, 0.17], [-0.16, 0.13, -0.82]]}, {"site": "Cl2", "mean": -1.17, "tensor": [[-1.0, -0.46, -0.19], [-0.46, -1.62, -0.35], [-0.19, -0.34, -0.89]]}, {"site": "Cl3", "mean": -1.14, "tensor": [[-0.91, 0.01, 0.33], [0.05, -0.74, 0.14], [0.32, 0.12, -1.76]]}]}, "ground_state": {"method": "r²SCAN+U", "program": "dft", "energy_above_hull_meV_per_atom": 2, "magnetic_order": "ferromagnetic", "kind_of_order_is_decided_in_this_method": false}, "notes_on_the_results": {"notes": ["The remaining notes are on the crystal's structure and ground state.", "The magnetic order is undecided, since the lowest states are too close to rank with confidence.", "The gap depends on the order: in r²SCAN+U and on the same k-points, another state, with opposed spins and no net moment, has a gap that is 0.12 eV wider."]}, "run_times": {"this_property": ["HSE06 single point (20 atoms, 12 k-points, spin-polarised): 7.6 min on 16 vCPUs (AMD EPYC).", "HSE06 DFPT permittivity and Born charges with their ground state (20 atoms, 12 k-points, further k-points of its own for the field's response, spin-polarised): 4.9 min on 32 vCPUs (AMD EPYC).", "Together these used 4.6 vCPU-hours."]}}